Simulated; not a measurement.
{"formula": "Sc4Pd2In5", "space_group": "P2/m", "property": "electric field gradients and quadrupole couplings", "method": {"name": "r²SCAN", "program": "our DFT code", "known_error": "In our tests on 74 crystals, 83 quadrupole couplings of various elements lay typically 10% from the measured ones, and within 25% four times in five, though small ones can be far off."}, "notes": ["The gradients are for atoms at rest. Vzz is the tensor's principal value of largest size. A coupling is the size of eQVzz/h, for the isotope's tabulated quadrupole moment Q (Stone, IAEA, INDC(NDS)-0833, 2021). A site's number counts its element's sites in the structure's order.", "Spin–orbit coupling is left out, which can move the gradients at and beside In. In our tests it moved some heavy elements' by next to nothing, and Bi's in Bi₂Se₃ by over half.", "The gradient at Pd is what is left of large parts that cancel. In our repeats of gradients over 0.3 × 10²¹ V/m² that passed our other checks, our DFT code's and VASP's sizes differed by over a quarter at 3 of 36 sites of Pd and 12 of 55 of Pt."], "caution": "Some of these results are doubtful; see the notes after them.", "values": {"sites": {"Sc1": {"Vzz_1e21_V_per_m2": 1.69, "asymmetry": 0.26, "isotope": "45Sc", "quadrupole_coupling_size_MHz": 8.98, "highest_NQR_line_MHz": 1.91}, "Sc2": {"Vzz_1e21_V_per_m2": 2.24, "asymmetry": 0.28, "isotope": "45Sc", "quadrupole_coupling_size_MHz": 11.9, "highest_NQR_line_MHz": 2.54}, "Pd": {"Vzz_1e21_V_per_m2": 12.4, "asymmetry": 0.3, "isotope": "105Pd", "quadrupole_coupling_size_MHz": 197, "highest_NQR_line_MHz": 58.2}, "In1": {"Vzz_1e21_V_per_m2": -15.5, "asymmetry": 0.48, "Vzz_axis": "at 58° to its shortest bond (to In)", "isotope": "115In", "quadrupole_coupling_size_MHz": 289, "highest_NQR_line_MHz": 47.3}, "In2": {"Vzz_1e21_V_per_m2": -12.3, "asymmetry": 0.2, "Vzz_axis": "at 16° to its shortest bond (to Pd)", "isotope": "115In", "quadrupole_coupling_size_MHz": 230, "highest_NQR_line_MHz": 38.3}, "In3": {"Vzz_1e21_V_per_m2": -11.9, "asymmetry": 0.31, "Vzz_axis": "at 13° to its shortest bond (to Pd)", "isotope": "115In", "quadrupole_coupling_size_MHz": 223, "highest_NQR_line_MHz": 36.9}}}, "structure": {"cell": {"a": 7.552, "b": 3.324, "c": 9.376, "beta": 94.34}, "sites": [["Sc", "2m", 0.281, 0, 0.5663], ["Sc", "2m", 0.3099, 0, 0.1448], ["Pd", "2n", 0.4226, 0.5, 0.3625], ["In", "1b", 0, 0.5, 0], ["In", "2n", 0.0416, 0.5, 0.3301], ["In", "2n", 0.3434, 0.5, 0.8593]], "relaxed_in": "r²SCAN", "starting_structure": "a calculated one from the Open Quantum Materials Database"}, "ground_state": {"method": "r²SCAN", "program": "our DFT code", "energy_above_hull_meV_per_atom": 34, "magnetic_order": "none"}, "notes_on_the_results": {"notes": ["By Löwdin's projections, In1's p orbital along the axis of Vzz holds 0.92 electrons, and the two across it 0.66 each on average; In2's p orbital along the axis of Vzz holds 0.95 electrons, and the two across it 0.72 each on average; In3's p orbital along the axis of Vzz holds 0.92 electrons, and the two across it 0.73 each on average. These counts move charge from anions to cations, so they compare only between sites with like neighbours, and to about 0.03 electron. In our tests such counts followed large changes of a gradient, but not always those of about 10%.", "At Sc1, Sc2 and Pd, a coarser mesh of k-points may change the gradient by up to a quarter, or by 0.04 × 10²¹ V/m² where it is small."]}, "run_times": {"this_property": ["Our DFT code, r²SCAN single point with electric field gradients, 2 runs (11 atoms): 18 s (360 k-points) and 21 s (780 k-points) on 16 vCPUs (AMD EPYC).", "Our DFT code, r²SCAN single point (11 atoms, 360 k-points): 17 s on 16 vCPUs (AMD EPYC).", "Together these used 15 vCPU-minutes."]}}